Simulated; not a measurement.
{"material": "amorphous Tm₂O₃ on monolayer MoSe₂", "family": "amorphous insulators on monolayer channels", "design": {"channel": "MoSe2", "host": "Tm", "guest": null, "share": 0.4, "nitrogen": 0}, "what": "one periodic stack of amorphous Tm₂O₃ and monolayer MoSe₂, with two interfaces", "formula": "Mo12Tm46H8O73Se24", "method": "A stack is periodic, with one perfect trigonal prismatic sheet of 12 formula units between the two faces of a film of the insulator. The film was melted and quenched alone by the learned potential PET-MAD, with every mass set to 25 u, and four hydrogens on each face, which extra anions balance (two H₂O in an oxide). Restraints kept it within 21 Å, the anions apart, and each hydrogen on an anion near its face. That potential, with D3's dispersion, laid the sheet on the film and set the stack's height. Then r²SCAN+rVV10 relaxed its atoms for up to about eight steps at Γ, and r²SCAN at one other k-point lined up the sheet and the film's middle by the potentials at their atoms. The insulator's edges are medians over 6 cells of the glass alone, which PET-MAD quenched and r²SCAN relaxed. They are from PBE0 with 1/ε∞ of exact exchange, in one snapshot of PET-MAD's zero-point and 300 K vibrations. The sheet is cut from the 2H crystal, as r²SCAN+rVV10 relaxes that. Its edges are the free sheet's in HSE06, each moved as spin–orbit coupling moves r²SCAN's. The code is our DFT code, but for the crystal, the spin–orbit shifts and the glass's ε∞, which are VASP's.", "check_against_measurements": {"summary": "This method failed its check, against 20 barriers for holes by photoemission on MoS₂ and WS₂ of one or more layers. A change of insulator was 1.31 eV off (root mean square), where 0.5 was allowed and predicting no change gives 1.28. The values were 1.0 eV off, and the worst, one each of TiO₂ and ZnO, 2.5 eV. Three changes of channel on silica were 0.95 eV off, against 0.57. Six conduction edges by internal photoemission were from 0.4 eV too low to 1.4 eV too high. These figures are from before hydrogen was tethered to the anions in the melt. The channel's gap, which the barrier for electrons subtracts, is unchecked, as are the density, the permittivity and the bonds.", "properties": {}}, "known_limit": "Where our DFT code holds a lanthanide's 4f shell in the core, it uses pslibrary's PAW files with an added f projector. That projector was set by agreement with VASP, so a repeat in VASP isn't wholly independent.", "caveats": ["The barriers rest on the dipoles of the film's faces, which the potential and the assumed amount of hydrogen set, and the standard errors leave that out. The potential feels no long-range field, and nothing keeps a film unpolarised. So a stack's barriers are for the film's middle, between faces whose own can differ by 2 eV. An insulator that is grown on a sheet may meet it quite differently, and its screening of the sheet's gap isn't included.", "A stack has a gap if r²SCAN gives it over 0.3 eV at its one k-point. The others are averaged in, and the mean is unsound if they are the majority.", "The learned potential treated Tm as Lu. DFT has Tm with its 4f shell in the core, so the edges leave out any 4f levels.", "By our own rule, a cell is partly crystallised if its cations' strongest Bragg peak is over half a perfect crystal's. Glassy ones have 0.15 to 0.4 of it, and some lie between.", "The hybrid's gaps of these glasses can miss those of real films by about 2 eV either way. Silica's is 9.9 eV against a measured 8.9 (Afanas'ev and Stesmans, 2000).", "The quick quench leaves defects in some films, such as molecules of water, or silicon with under four anions."], "this_stack": {"electron_barrier_ev": 2.496, "hole_barrier_ev": 1.36, "r2scan_gap_at_one_k_point_ev": 1.817}, "mean_of_all_stacks": {"electron_barrier_ev": 2.892, "hole_barrier_ev": 0.966, "percent_with_a_gap": 100.0}, "partly_crystallised": false, "strongest_bragg_peak_of_the_cations": 0.318, "closest_pair_across_without_hydrogen": {"atoms": "Se–O", "angstrom": 2.72}, "hydrogens_on_no_anion": 0, "oxygens_with_two_or_more_hydrogens": 0, "quench_ps": 15.0, "structure_from_learned_potential": {"lattice_angstrom": [[11.46, 0.0, 0.0], [-5.73, 9.924, 0.0], [0.0, 0.0, 23.771]], "sites_fractional": [["Mo", 0.2056, 0.6647, 0.0702], ["Se", 0.8729, 0.335, 0.001], ["Se", 0.8721, 0.3335, 0.1389], ["Mo", 0.3715, 0.9998, 0.0696], ["Se", 0.0393, 0.6656, 0.0], ["Se", 0.0414, 0.6691, 0.1379], ["Mo", 0.2049, 0.1681, 0.0699], ["Se", 0.8706, 0.8338, 0.9988], ["Se", 0.8727, 0.8359, 0.1385], ["Mo", 0.3711, 0.4999, 0.0713], ["Se", 0.039, 0.1679, 0.9999], ["Se", 0.0376, 0.1661, 0.1397], ["Mo", 0.5379, 0.8338, 0.0703], ["Se", 0.2066, 0.4993, 0.0006], ["Se", 0.2044, 0.4996, 0.1409], ["Mo", 0.537, 0.3338, 0.0715], ["Se", 0.2058, 0.0013, 0.9996], ["Se", 0.2045, 0.9994, 0.1376], ["Mo", 0.705, 0.6695, 0.0704], ["Se", 0.3725, 0.3347, 0.0011], ["Se", 0.3703, 0.333, 0.1409], ["Mo", 0.8721, 0.0011, 0.0692], ["Se", 0.5366, 0.6667, 0.001], ["Se", 0.5387, 0.6685, 0.1405], ["Mo", 0.7038, 0.1669, 0.0698], ["Se", 0.3699, 0.8311, 0.001], ["Se", 0.371, 0.8336, 0.1398], ["Mo", 0.8728, 0.5016, 0.0705], ["Se", 0.5365, 0.1676, 0.0017], ["Se", 0.5375, 0.1661, 0.1402], ["Mo", 0.0377, 0.8336, 0.0685], ["Se", 0.7046, 0.5024, 0.0027], ["Se", 0.7057, 0.5019, 0.1399], ["Mo", 0.0404, 0.334, 0.0702], ["Se", 0.704, 0.0004, 0.0005], ["Se", 0.7056, 0.0013, 0.1393], ["O", 0.6934, 0.5623, 0.6603], ["Tm", 0.1781, 0.2908, 0.6998], ["O", 0.359, 0.7819, 0.7071], ["O", 0.0432, 0.2843, 0.7686], ["Tm", 0.9104, 0.5169, 0.4405], ["Tm", 0.5398, 0.8275, 0.5671], ["Tm", 0.4284, 0.5973, 0.4371], ["Tm", 0.0987, 0.7851, 0.2877], ["O", 0.4628, 0.2212, 0.299], ["Tm", 0.4686, 0.8203, 0.8689], ["O", 0.9887, 0.4197, 0.3836], ["Tm", 0.3977, 0.2382, 0.6115], ["O", 0.2436, 0.5111, 0.3861], ["O", 0.2726, 0.0195, 0.4458], ["O", 0.7571, 0.3963, 0.5026], ["Tm", 0.8955, 0.4463, 0.8626], ["O", 0.7581, 0.8895, 0.5656], ["O", 0.2187, 0.9196, 0.7456], ["Tm", 0.9366, 0.3669, 0.7232], ["O", 0.8274, 0.2003, 0.5847], ["O", 0.9595, 0.6579, 0.8485], ["O", 0.1069, 0.1855, 0.4088], ["O", 0.1167, 0.9873, 0.2687], ["Tm", 0.4071, 0.0331, 0.5157], ["O", 0.0594, 0.1734, 0.5171], ["O", 0.9168, 0.9392, 0.7925], ["O", 0.2808, 0.1175, 0.5424], ["O", 0.2298, 0.5475, 0.5729], ["Tm", 0.7604, 0.7092, 0.3748], ["O", 0.8603, 0.6372, 0.5648], ["O", 0.9611, 0.2147, 0.3124], ["O", 0.5239, 0.4092, 0.5454], ["O", 0.9856, 0.9021, 0.4982], ["O", 0.2003, 0.1571, 0.7528], ["Tm", 0.9152, 0.6852, 0.6515], ["Tm", 0.1261, 0.7296, 0.7876], ["O", 0.9125, 0.6709, 0.243], ["O", 0.018, 0.1335, 0.6422], ["O", 0.7828, 0.3843, 0.6633], ["Tm", 0.394, 0.5002, 0.5639], ["Tm", 0.8046, 0.5067, 0.3022], ["Tm", 0.3697, 0.1362, 0.7439], ["O", 0.497, 0.9947, 0.9053], ["Tm", 0.6703, 0.4225, 0.7332], ["O", 0.2706, 0.3252, 0.6134], ["O", 0.5964, 0.0621, 0.3582], ["O", 0.0864, 0.4446, 0.8729], ["O", 0.7893, 0.6229, 0.4477], ["O", 0.7381, 0.3907, 0.3818], ["Tm", 0.2274, 0.6952, 0.3825], ["O", 0.9502, 0.8803, 0.6436], ["O", 0.6578, 0.5577, 0.3026], ["O", 0.0771, 0.3956, 0.6599], ["O", 0.0099, 0.429, 0.5067], ["O", 0.5303, 0.2406, 0.8032], ["O", 0.331, 0.8487, 0.5677], ["O", 0.5464, 0.176, 0.4552], ["Tm", 0.6109, 0.9444, 0.4229], ["O", 0.4762, 0.3139, 0.6935], ["Tm", 0.5561, 0.6148, 0.7023], ["Tm", 0.1407, 0.6564, 0.5484], ["O", 0.1117, 0.5588, 0.7485], ["O", 0.7263, 0.8441, 0.429], ["O", 0.5405, 0.6704, 0.5137], ["O", 0.1127, 0.6958, 0.4578], ["Tm", 0.0829, 0.1282, 0.3218], ["Tm", 0.8667, 0.0998, 0.7951], ["O", 0.5497, 0.5417, 0.3974], ["O", 0.6504, 0.5743, 0.7783], ["Tm", 0.6286, 0.144, 0.8549], ["O", 0.2475, 0.3339, 0.3002], ["Tm", 0.8379, 0.7278, 0.8086], ["Tm", 0.7737, 0.7398, 0.518], ["Tm", 0.0813, 0.0342, 0.5805], ["O", 0.4094, 0.2752, 0.3998], ["Tm", 0.2613, 0.2092, 0.4668], ["Tm", 0.0934, 0.358, 0.4444], ["O", 0.8226, 0.1458, 0.4377], ["O", 0.836, 0.2156, 0.8571], ["O", 0.9653, 0.9281, 0.375], ["O", 0.3297, 0.4985, 0.7267], ["Tm", 0.6019, 0.3946, 0.4477], ["Tm", 0.6715, 0.1661, 0.646], ["O", 0.7845, 0.1279, 0.7163], ["O", 0.1542, 0.6298, 0.2968], ["O", 0.6793, 0.8238, 0.7112], ["Tm", 0.0813, 0.858, 0.4238], ["Tm", 0.2392, 0.5228, 0.8062], ["Tm", 0.8078, 0.9727, 0.647], ["Tm", 0.5604, 0.9192, 0.7248], ["O", 0.8, 0.3289, 0.2728], ["Tm", 0.0577, 0.9614, 0.7249], ["Tm", 0.2524, 0.5937, 0.6667], ["O", 0.4515, 0.625, 0.841], ["Tm", 0.7319, 0.1999, 0.508], ["Tm", 0.4523, 0.399, 0.3256], ["Tm", 0.7991, 0.2335, 0.3539], ["O", 0.2939, 0.4139, 0.4822], ["O", 0.4885, 0.0638, 0.6986], ["O", 0.2803, 0.7215, 0.8343], ["O", 0.8192, 0.4073, 0.7818], ["O", 0.6875, 0.3487, 0.8914], ["O", 0.6164, 0.9652, 0.8114], ["O", 0.5759, 0.984, 0.5059], ["Tm", 0.4254, 0.0931, 0.3758], ["Tm", 0.9251, 0.0251, 0.4494], ["Tm", 0.1237, 0.4276, 0.3104], ["O", 0.5593, 0.1922, 0.5788], ["O", 0.6107, 0.9592, 0.6354], ["O", 0.9525, 0.6759, 0.3569], ["Tm", 0.0446, 0.3096, 0.5798], ["O", 0.4199, 0.7749, 0.4162], ["Tm", 0.2961, 0.8954, 0.6577], ["O", 0.2385, 0.8824, 0.3551], ["O", 0.463, 0.6507, 0.6294], ["O", 0.2374, 0.0509, 0.6496], ["O", 0.9528, 0.7353, 0.7398], ["Tm", 0.7057, 0.4385, 0.5843], ["O", 0.1116, 0.6968, 0.6354], ["H", 0.8624, 0.7032, 0.2222], ["H", 0.4932, 0.2037, 0.2641], ["H", 0.1576, 0.0241, 0.2327], ["H", 0.8178, 0.2995, 0.2376], ["H", 0.5128, 0.5935, 0.8302], ["H", 0.551, 0.3044, 0.8337], ["H", 0.6548, 0.3658, 0.9258], ["H", 0.0392, 0.3469, 0.8755]]}, "structure_after_r2scan": {"lattice_angstrom": [[11.46, 0.0, 0.0], [-5.73, 9.924, 0.0], [0.0, 0.0, 23.771]], "sites_fractional": [["Mo", 0.2346, 0.6802, 0.0751], ["Se", 0.9023, 0.3506, 0.0042], ["Se", 0.903, 0.3489, 0.143], ["Mo", 0.4022, 0.0147, 0.0738], ["Se", 0.0692, 0.6817, 0.0043], ["Se", 0.0701, 0.684, 0.1443], ["Mo", 0.235, 0.1821, 0.074], ["Se", 0.9009, 0.8487, 0.0037], ["Se", 0.9029, 0.8531, 0.1431], ["Mo", 0.4019, 0.5157, 0.0752], ["Se", 0.0696, 0.1832, 0.0033], ["Se", 0.0681, 0.1817, 0.1438], ["Mo", 0.5685, 0.849, 0.0746], ["Se", 0.237, 0.5161, 0.0044], ["Se", 0.2341, 0.5138, 0.1454], ["Mo", 0.5672, 0.3477, 0.0749], ["Se", 0.2357, 0.0152, 0.0037], ["Se", 0.2359, 0.0149, 0.143], ["Mo", 0.7349, 0.6841, 0.075], ["Se", 0.402, 0.3497, 0.0046], ["Se", 0.4007, 0.3477, 0.145], ["Mo", 0.9018, 0.0172, 0.0731], ["Se", 0.5679, 0.6824, 0.0047], ["Se", 0.5686, 0.6833, 0.1452], ["Mo", 0.7338, 0.1825, 0.0735], ["Se", 0.3998, 0.8455, 0.0051], ["Se", 0.4017, 0.8486, 0.1446], ["Mo", 0.9026, 0.5171, 0.0748], ["Se", 0.566, 0.1808, 0.0043], ["Se", 0.5676, 0.1807, 0.1443], ["Mo", 0.0682, 0.8488, 0.0737], ["Se", 0.7353, 0.5182, 0.0063], ["Se", 0.7336, 0.5143, 0.1442], ["Mo", 0.0699, 0.3491, 0.0737], ["Se", 0.7336, 0.0159, 0.0034], ["Se", 0.7358, 0.017, 0.1437], ["O", 0.6914, 0.5591, 0.6505], ["Tm", 0.175, 0.2833, 0.7004], ["O", 0.3522, 0.7778, 0.7083], ["O", 0.0443, 0.2861, 0.7703], ["Tm", 0.8983, 0.5168, 0.4427], ["Tm", 0.5268, 0.8225, 0.5628], ["Tm", 0.4135, 0.5953, 0.4312], ["Tm", 0.0905, 0.7896, 0.2837], ["O", 0.4435, 0.2163, 0.293], ["Tm", 0.4633, 0.8126, 0.8698], ["O", 0.9791, 0.4302, 0.3786], ["Tm", 0.3946, 0.2381, 0.6099], ["O", 0.2299, 0.505, 0.3783], ["O", 0.2602, 0.018, 0.4423], ["O", 0.7384, 0.3873, 0.4987], ["Tm", 0.8959, 0.4428, 0.8604], ["O", 0.7453, 0.8792, 0.5579], ["O", 0.2146, 0.9185, 0.7432], ["Tm", 0.9309, 0.3587, 0.7221], ["O", 0.8216, 0.1955, 0.5827], ["O", 0.9566, 0.6533, 0.8451], ["O", 0.0824, 0.1732, 0.4094], ["O", 0.1244, 0.0002, 0.2694], ["Tm", 0.395, 0.0277, 0.5118], ["O", 0.0417, 0.1642, 0.5194], ["O", 0.9109, 0.9333, 0.7911], ["O", 0.2776, 0.1171, 0.5407], ["O", 0.2077, 0.5374, 0.5723], ["Tm", 0.7461, 0.7069, 0.378], ["O", 0.8984, 0.6113, 0.5625], ["O", 0.9447, 0.2154, 0.3112], ["O", 0.5152, 0.4071, 0.5439], ["O", 0.9905, 0.9076, 0.4988], ["O", 0.1927, 0.149, 0.7563], ["Tm", 0.9164, 0.6652, 0.6526], ["Tm", 0.127, 0.7296, 0.7851], ["O", 0.8993, 0.6823, 0.2404], ["O", 0.0064, 0.0906, 0.6617], ["O", 0.7794, 0.3817, 0.663], ["Tm", 0.3755, 0.4916, 0.5593], ["Tm", 0.8027, 0.5126, 0.3025], ["Tm", 0.3625, 0.132, 0.7436], ["O", 0.5021, 0.9919, 0.9092], ["Tm", 0.6605, 0.41, 0.7326], ["O", 0.2428, 0.3007, 0.6076], ["O", 0.5818, 0.0649, 0.3511], ["O", 0.0861, 0.4395, 0.8761], ["O", 0.7947, 0.6401, 0.4534], ["O", 0.7264, 0.3974, 0.3807], ["Tm", 0.2005, 0.6832, 0.3785], ["O", 0.9334, 0.8473, 0.6222], ["O", 0.6501, 0.5584, 0.3012], ["O", 0.0699, 0.3805, 0.6591], ["O", 0.9901, 0.4169, 0.5015], ["O", 0.5258, 0.2383, 0.8032], ["O", 0.3197, 0.8465, 0.5657], ["O", 0.5344, 0.1676, 0.4502], ["Tm", 0.5868, 0.9427, 0.4171], ["O", 0.4616, 0.3174, 0.6939], ["Tm", 0.5459, 0.5998, 0.6971], ["Tm", 0.1224, 0.6548, 0.5487], ["O", 0.1033, 0.5507, 0.7495], ["O", 0.7005, 0.8455, 0.4181], ["O", 0.4982, 0.6631, 0.5094], ["O", 0.1011, 0.694, 0.4569], ["Tm", 0.0595, 0.1197, 0.3228], ["Tm", 0.8681, 0.0978, 0.7944], ["O", 0.5412, 0.5339, 0.3978], ["O", 0.6464, 0.5667, 0.7733], ["Tm", 0.6268, 0.1406, 0.8551], ["O", 0.2291, 0.3216, 0.2987], ["Tm", 0.8321, 0.7223, 0.8054], ["Tm", 0.8175, 0.745, 0.5345], ["Tm", 0.0863, 0.0458, 0.583], ["O", 0.3911, 0.2688, 0.3974], ["Tm", 0.2409, 0.2002, 0.4654], ["Tm", 0.0741, 0.351, 0.4368], ["O", 0.8124, 0.1473, 0.4335], ["O", 0.8333, 0.2109, 0.8576], ["O", 0.9456, 0.9215, 0.376], ["O", 0.3242, 0.4935, 0.7263], ["Tm", 0.5824, 0.3859, 0.447], ["Tm", 0.6684, 0.1588, 0.645], ["O", 0.7781, 0.124, 0.7175], ["O", 0.135, 0.6262, 0.2897], ["O", 0.6714, 0.8107, 0.7076], ["Tm", 0.0682, 0.8541, 0.4217], ["Tm", 0.2316, 0.5134, 0.8054], ["Tm", 0.7946, 0.9507, 0.643], ["Tm", 0.556, 0.9123, 0.7252], ["O", 0.7846, 0.3295, 0.2698], ["Tm", 0.0513, 0.9619, 0.7212], ["Tm", 0.2433, 0.5882, 0.6659], ["O", 0.4465, 0.6174, 0.8432], ["Tm", 0.7239, 0.1951, 0.5058], ["Tm", 0.4391, 0.3944, 0.324], ["Tm", 0.783, 0.2356, 0.3528], ["O", 0.2726, 0.4074, 0.4771], ["O", 0.4868, 0.0626, 0.6986], ["O", 0.275, 0.7159, 0.8348], ["O", 0.8093, 0.3964, 0.7813], ["O", 0.6922, 0.3452, 0.8946], ["O", 0.6102, 0.9582, 0.8127], ["O", 0.5661, 0.9818, 0.5034], ["Tm", 0.4073, 0.0883, 0.3711], ["Tm", 0.8988, 0.0126, 0.4521], ["Tm", 0.1092, 0.424, 0.3038], ["O", 0.5559, 0.1923, 0.5781], ["O", 0.6049, 0.9509, 0.6347], ["O", 0.9489, 0.6804, 0.3554], ["Tm", 0.0385, 0.3185, 0.5735], ["O", 0.397, 0.7705, 0.41], ["Tm", 0.2958, 0.8947, 0.6571], ["O", 0.2265, 0.8784, 0.3521], ["O", 0.4477, 0.6386, 0.6267], ["O", 0.2363, 0.0516, 0.6498], ["O", 0.9497, 0.7358, 0.737], ["Tm", 0.7004, 0.4269, 0.582], ["O", 0.117, 0.6926, 0.6399], ["H", 0.8246, 0.6988, 0.2387], ["H", 0.508, 0.2141, 0.2675], ["H", 0.2082, 0.0656, 0.2522], ["H", 0.8039, 0.2923, 0.2374], ["H", 0.505, 0.5847, 0.8299], ["H", 0.5434, 0.3023, 0.8333], ["H", 0.6548, 0.3759, 0.9231], ["H", 0.0377, 0.3418, 0.8786]]}, "definitions": "The barrier for holes is the channel's valence edge less the insulator's, and that for electrons is the insulator's conduction edge less the channel's. By our own rule, the glass's valence edge passes over one filled level for every 20 anions, which in oxides usually puts it 0.2 to 0.7 eV under the highest, and with nitrogen can put it further. Its conduction edge passes over up to as many empty levels that are spread over fewer than ten atoms.", "run_times": ["r²SCAN and HSE06 on the channel in our DFT code, 2 runs (3 to 12 atoms): 10 to 58 s each on 16 vCPUs (AMD EPYC).", "melt, quench and vibrations of the glass with PET-MAD, 6 runs (100 atoms): 1,040 to 2,305 s each on 4 vCPUs (AMD EPYC, Intel Xeon).", "r²SCAN relaxation of the glass in our DFT code, 6 runs (100 atoms): 101 to 878 s each on 16 vCPUs (AMD EPYC, Intel Xeon).", "levels of the glass in our DFT code, once with HSE06 and twice with dielectric-dependent PBE0, 6 runs (100 atoms): 205 to 472 s each on 16 vCPUs (AMD EPYC, Intel Xeon).", "melt and quench of the film with PET-MAD, 16 runs (127 atoms): 1,389 to 2,762 s each on 4 vCPUs (AMD EPYC).", "relaxation of the sheet on the film with PET-MAD and D3, 16 runs (163 atoms): 242 to 741 s each on 4 vCPUs (AMD EPYC, Intel Xeon).", "r²SCAN+rVV10 relaxation of the stack in our DFT code, 16 runs (163 atoms): 78 to 341 s each on 16 vCPUs (AMD EPYC, Intel Xeon)."]}